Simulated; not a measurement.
{"step": "Ir(CH2CHCHCH2)(Cp)* + O* → Ir(CH2CHCHCH2)* + cyclo[CH(O)CHCHCHCH]*", "abbreviations": {"Cp": "cyclopentadienyl, C5H5"}, "face": "Ir(211)", "about": "Part of a network of reactions for the thermal atomic layer deposition of Ir on itself. The slab was cut from the crystal at rev-vdW-DF2's lattice (a = 3.859 Å), and is 8.5 Å thick, with its lowest 50% of atoms held. It has (111) terraces three atoms wide, between (100) steps. In rev-vdW-DF2's tests of this slab with Cl, CO and an adatom, a finer k-mesh than the energies' moved an energy of adsorption by up to 0.008 eV (0.4%), a wider cell (where the site was the same) by 0.009 eV (0.5%), and more held layers by 0.02 eV (1.2%), where the percentages are of those energies' mean size.", "method": "Plane-wave PAW DFT in our DFT code. rev-vdW-DF2 made the structures and vibrations, from starts that learned potentials proposed, and r²SCAN+rVV10, optB88-vdW and RPBE are single points on those structures. optB88-vdW is close kin to rev-vdW-DF2, so their agreement shows little, and RPBE has no dispersion, so it binds large fragments too weakly. A star marks what is adsorbed. Each fragment is alone in its cell on a clean face, where a film that grows is crowded and rough. Energies are electronic, with no zero-point energy unless they say so. The slab is Ir120, with its lowest 60 atoms held, in a cell of 1.82 nm² by 27.5 Å, with a dipole correction. Its k-mesh is 2×2 shifted for structures and 2×2 shifted for energies, which are extrapolated from a Gaussian smearing of 0.2 eV. Each energy had a search for lower electronic states. rev-vdW-DF2's also tested for a magnet, and the other methods have spin only where it found one. Wavenumbers are with the slab held still, so by the reduced mass the stretch of a bond to one of its atoms is too low, by up to about half where that atom is much the lighter. Reactants and products are each at their lowest found, and apart, from runs that aren't among those timed here. For a metal complex that any cycle doses, a whole silane, H2, O2, O3 and N2O, that is only among the forms in which it lands from the gas. Atoms count as bonded within 1.22 times the sum of their covalent radii plus 0.1 Å, and hollows of different stacking aren't told apart.", "search": "The learned potential PET-MAD began 64 scans, and refined the lowest, which it also tried at 24 other places. Another learned potential climbed from 32 copies of the lowest tops. A second search began from a low pose of Ir(CH2CHCHCH2)(Cp)* that DFT had relaxed. DFT tried 2 of the lowest paths, and a lower one may exist. Moves between sites and conformers are taken to be faster than the step. One calculator jumped between all these structures, which is the likely cause of any warning on its trajectory's energy.", "known_errors": ["Against 15 barriers of small molecules on Ru, Rh, Ir and NiAl, derived from measurements (three are those of functionals that match molecular beams, one of them RPBE), the mean absolute error was 0.41 eV (46% of the mean size) in rev-vdW-DF2, 0.50 (55%) in r²SCAN+rVV10, 0.35 (39%) in optB88-vdW and 0.16 (18%) in RPBE. On average rev-vdW-DF2 put the 7 from the gas 0.56 eV (77%) too low, the 5 splittings on the surface 0.29 eV (31%) too low and the 3 recombinations 0.28 eV (22%) too high. In rev-vdW-DF2, 29 differences between them of over 0.2 eV (0.87 on average) were 58% off, and 86% had the right sign. So rev-vdW-DF2 missed our pass mark (0.2 eV and 25%, with differences under 50% off and 85% right in sign). RPBE met it. Trends between faces are barely tested. No measured case had a halogen, a precursor or a large ligand, or was on Mo or a silicide.", "In all 26 whole reactions that were checked against tabulated enthalpies (of metal halides, carbonyls and RuO₄), all four methods put the way from the gaseous precursor to the film too far uphill, by a mean 1.6 to 1.9 eV a molecule (47% to 57% of the mean size). Their spread doesn't show this error, and how it's shared among the steps is unknown.", "A random 162 steps were searched again on PET-MAD alone, about three times as hard and from another seed. In rev-vdW-DF2 its top was over 0.1 eV lower (about 14% of a typical barrier) in 24, and that much higher in 11. Only 10 of the lower ones were converged saddles that lead to the products, and those were at most 0.5 eV lower.", "As a test of the program alone, VASP made r²SCAN+rVV10 single points on the same structures for 1099 steps of smaller fragments without spin. Its barriers differed from our DFT code's by a mean 0.004 eV (0.6% of their mean size), and by at most 0.03."], "outcome": "On the lowest proposed path DFT couldn't converge this step's saddle, so the barrier is only an estimate, which may be too high or too low. The top is no stationary point: DFT relaxed it with its reacting coordinates held where PET-MAD's path was highest, and with springs on any other bond within the adsorbate that was about to part. ", "reaction_energy_eV": {"rev-vdW-DF2": -0.95, "r²SCAN+rVV10": -0.99, "optB88-vdW": -0.97, "RPBE": -1.24, "range": "0.29 eV, 28% of their mean size (0.04 eV without RPBE)", "signs": "agree"}, "in_rev-vdW-DF2": {"apart": {"Ir(CH2CHCHCH2)(Cp)*": "Ir to 5 Ir; C to 1 Ir (×5)", "O*": "O to 2 Ir", "Ir(CH2CHCHCH2)*": "Ir to 5 Ir; C to 1 Ir (×3)", "cyclo[CH(O)CHCHCHCH]*": "O to 1 Ir; C to 1 Ir (×4)"}, "at_the_top": {"bonds_to_the_slab_Å": {"Ir1–Ir(s)": [2.52, 2.64, 2.95, 3.03], "C2–Ir(s)": [2.17, 2.38], "H3–Ir(s)": [1.87], "C14–Ir(s)": [2.14, 2.42], "H15–Ir(s)": [1.89], "C16–Ir(s)": [2.23], "O22–Ir(s)": [1.75]}, "own_bonds_Å": {"C2–H3": 1.19, "Ir1–C5": 2.22, "C2–C5": 1.49, "Ir1–C7": 2.15, "C5–C7": 1.44, "Ir1–C9": 2.2, "C7–C9": 1.42, "Ir1–C12": 2.09, "C12–C14": 1.52, "C14–H15": 1.2, "C14–C16": 1.53, "C16–C18": 1.43, "Ir1–C20": 2.32, "C12–C20": 1.46, "C18–C20": 1.41}, "bader_charge_e": -0.68, "bader_charges_e": {"Ir1": 0.33, "C2": -0.19, "C5": -0.07, "C7": -0.07, "C9": -0.1, "C12": -0.08, "C14": -0.16, "C16": -0.1, "C18": -0.0, "C20": -0.09, "O22": -0.67}, "work_function_eV": {"clean": 5.53, "with_it": 4.76}, "d_band_centre_of_the_bonded_atoms_when_clean_eV": -2.11, "largest_move_of_a_slab_atom_Å": 0.17, "wavenumbers_cm-1": "56 82 105 109 110 131 142 162 174 188 205 277 296 333 335 375 379 463 517 547 556 613 649 702 735 766 774 781 793 841 847 868 883 891 918 931 945 981 992 1033 1053 1067 1087 1165 1172 1196 1198 1229 1258 1294 1343 1376 1407 1414 1456 1896 2078 2986 2994 3001 3015 3032 3042 3084 3093 3121"}}, "notes": ["Whatever has over nine atoms other than H is in a wider cell than the rest. Each energy is taken against its own cell's clean slab.", "Another path has a saddle in rev-vdW-DF2, at +1.37 eV from this top."], "notes_on_the_results": {"doubts": ["The minimum just before the top, with the reactants side by side, lies 0.11 eV below them apart, so the barrier from there is that much higher."]}, "run_times": ["a search for a fragment's poses with the learned potential PET-MAD (141 atoms): 1,799 s on 16 vCPUs (AMD EPYC).", "a search for a step's saddles with the learned potential PET-MAD, 3 runs (142 atoms): 7,222 to 8,915 s each on 16 vCPUs (AMD EPYC, Intel Xeon).", "rev-vdW-DF2 search for a saddle and its ends in our DFT code, with the learned potential PET-MAD choosing the steps, 3 runs (142 atoms): 2,422 to 36,605 s each on 16 vCPUs (AMD EPYC, Intel Xeon).", "rev-vdW-DF2 relaxation of a slab in our DFT code (120 atoms): 117 s on 16 vCPUs (AMD EPYC).", "rev-vdW-DF2 single point on a slab in our DFT code, with a search for lower electronic states, 3 runs (120 to 142 atoms): 104 to 1,245 s each on 16 vCPUs (AMD EPYC, Intel Xeon).", "r²SCAN+rVV10 single point on a slab in our DFT code, with a search for lower electronic states, 2 runs (120 to 142 atoms): 311 to 505 s each on 16 vCPUs (AMD EPYC, Intel Xeon).", "optB88-vdW single point on a slab in our DFT code, with a search for lower electronic states, 2 runs (120 to 142 atoms): 120 to 132 s each on 16 vCPUs (AMD EPYC, Intel Xeon).", "RPBE single point on a slab in our DFT code, with a search for lower electronic states, 2 runs (120 to 142 atoms): 76 to 109 s each on 16 vCPUs (AMD EPYC, Intel Xeon).", "searches for saddles and their ends with a learned potential, and not DFT (142 atoms): 37 s on one shared H100.", "rev-vdW-DF2 force constants of an adsorbate by finite differences in our DFT code, 4 runs (142 atoms): 1,524 to 3,126 s each on 16 vCPUs (AMD EPYC, Intel Xeon)."]}